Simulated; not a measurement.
{"formula": "Na3LiTh2S6", "space_group": "C2/m", "property": "relaxed structure and formation energy", "method": {"name": "r²SCAN", "program": "our DFT code", "known_error": "On compounds other than oxides and halides in our tests, it missed measured formation enthalpies by 0.06 eV per atom and volumes by 1.6% on average. Its competing phases and elements may have used any of our builds. Put on one zero, their energies agreed within 0.13 meV per atom in nine of ten, but about one magnetic run in fifty ended in another state."}, "notes": ["A learned potential took the relaxation's first steps, and DFT finished it. No distortion of lower symmetry was looked for, except any that an order of spins or orbitals brings, so the crystal may be unstable against one.", "The values with spin–orbit coupling rest on a further run, with no atom moved. All the others leave it out. In our tests on ThN and ThTe, the coupling raised the formation energy by 0.01 eV per atom in our DFT code, but by 0.06 and 0.03 in VASP.", "The hull is built from a list of measured and predicted phases of these elements, in the same method. Most of those were relaxed by a learned potential and then loosely by DFT, which in a few left the potential's cell as it was.", "In our tests the cohesive energies of Th to Cm missed by up to 1 eV per atom.", "A label such as Na1 counts that element's sites, in the structure's order.", "The formation energy is relative to bcc Na, bcc Li, fcc Th and orthorhombic S₈.", "Our list of phases has no other structure of this formula, so none was compared.", "Thorium has no stable isotope, so this crystal is radioactive.", "The gap in r²SCAN is typically 20 to 30% too narrow, by our tests."], "values": {"formation_energy_eV_per_atom": -1.904, "energy_above_hull_meV_per_atom": 14, "cohesive_energy_eV_per_atom": 4.77, "band_gap_eV": 3.26, "gap_is_direct": false, "least_direct_gap_eV": 3.27, "density_g_per_cm3": 4.26, "volume_Å3_per_atom": 23.79, "magnetic_order": "none", "formation_energy_with_spin_orbit_eV_per_atom": -1.904, "band_gap_with_spin_orbit_eV": 3.21, "least_direct_gap_with_spin_orbit_eV": 3.25, "dimensions_of_bonding": 3, "is_polar": false, "nearest_neighbours_Å": {"Th–S": 2.78, "Li–S": 2.86, "Na–S": 2.89}, "neighbours": {"Na1": "6 S (2 at 2.89 and 4 at 2.97 Å) [NaS₆ octahedron, angles 87 to 93°]", "Na2": "6 S (2 at 2.92, 2 at 2.95 and 2 at 2.97 Å) [NaS₆ octahedron, angles 86 to 95°]", "Li": "6 S at 2.86 Å [LiS₆ octahedron, angles 86 to 94°]", "Th": "6 S (2 at 2.78 and 4 at 2.79 Å) [ThS₆ octahedron, angles 86 to 93°]", "S1": "2 Th at 2.79 Å, 1 Li at 2.86 Å and 3 Na (1 at 2.89 and 2 at 2.92 Å)", "S2": "2 Th at 2.78 and 2.79 Å, 1 Li at 2.86 Å and 3 Na (1 at 2.95 and 2 at 2.97 Å)"}, "shortest_distances_of_other_pairs_Å": {"Na–Na": 3.94}, "lowest_mixture_of_other_formulas": [{"formula": "Na2ThS3", "space_group": "C2/m", "share_of_atoms": 0.75, "formation_energy_eV_per_atom": -1.919, "structure_is_by_analogy": true}, {"formula": "Li2S", "space_group": "Fm-3m", "share_of_atoms": 0.125, "formation_energy_eV_per_atom": -1.511, "structure_is_from": "the Materials Project"}, {"formula": "ThS2", "space_group": "Fm-3m", "share_of_atoms": 0.125, "formation_energy_eV_per_atom": -2.315, "structure_is_from": "Alexandria"}], "energy_above_that_mixture_meV_per_atom": 14}, "structure": {"cell": {"a": 7.071, "b": 12.23, "c": 7.009, "beta": 109.6}, "sites": [["Na", "2a", 0, 0, 0], ["Na", "4g", 0, 0.3389, 0], ["Li", "2d", 0, 0.5, 0.5], ["Th", "4h", 0, 0.1672, 0.5], ["S", "4i", 0.2355, 0, 0.7327], ["S", "8j", 0.2485, 0.3292, 0.7322]], "relaxed_in": "r²SCAN", "before_relaxation": {"source": "a calculated one, made by putting other elements into a structure from the Materials Project or the Crystallography Open Database and relaxing it with the learned potential PET-OMat", "space_group": "C2/m", "cell": {"a": 7.081, "b": 12.257, "c": 7.051, "beta": 109.61}, "sites": [["Na", "2a", 0, 0, 0], ["Na", "4g", 0, 0.3383, 0], ["Li", "2d", 0, 0.5, 0.5], ["Th", "4h", 0, 0.1671, 0.5], ["S", "4i", 0.2345, 0, 0.7312], ["S", "8j", 0.2476, 0.3291, 0.7299]]}}, "notes_on_the_results": {"notes": ["Through its 6 S, each Na shares edges with 6 Na, 2 Li and 4 Th, and corners with 2 Li and 4 Th. Through its 6 S, Li shares edges with 6 Na and 6 Th, and corners with 6 Na. Through its 6 S, Th shares edges with 6 Na, 3 Li and 3 Th, and corners with 6 Na.", "The ThS₂ in the mixture lies 13 meV per atom below a measured form, which is in space group Pnma (COD 7222862).", "No moments survive from a start with parallel spins.", "The band gap is indirect, from the zone-boundary point k = (0.5, 0.5, −0.5) to the zone-boundary point k = (0, 1, 0). The least direct gap lies at the zone-boundary point k = (0, 1, 0). Here k is in the reciprocal axes of the conventional cell."]}, "run_times": {"relaxation_and_ground_state": ["The learned potential PET-MAD, first guess at the structure, which DFT may not use (12 atoms): 11 s on 4 vCPUs (AMD EPYC).", "Our DFT code, r²SCAN single point (12 atoms, 36 k-points, spin-polarised): 12 s on 4 vCPUs (Intel Xeon 6975P-C).", "Our DFT code, r²SCAN relaxation (12 atoms, 36 k-points, 6 steps): 12 s on 4 vCPUs (AMD EPYC 9R45).", "Our DFT code, r²SCAN relaxation (12 atoms, 135 k-points, 2 steps): 3 s on one H100 GPU.", "Our DFT code, r²SCAN single point with band energies (12 atoms, 36 k-points, bands at 66 k-points): 9 s on 16 vCPUs (AMD EPYC).", "Our DFT code, r²SCAN single point with band energies (12 atoms, 36 k-points, bands at 32 k-points): 8 s on 4 vCPUs (AMD EPYC).", "Our DFT code, r²SCAN single point (12 atoms, 3×3×3 k-mesh): 5 s on 4 vCPUs (AMD EPYC).", "Our DFT code, r²SCAN+SOC single point with band energies (12 atoms, 3×3×3 k-mesh, bands at 9 k-points): 8 s on 16 vCPUs (Intel Xeon).", "Together these used 7.7 vCPU-minutes and 3 s of an H100."]}}